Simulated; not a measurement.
{"formula": "CdSiP2", "space_group": "I-42d", "property": "the elastic constants, and the bulk, shear and Young's moduli, in a hybrid", "method": {"name": "small strains in a hybrid, starting from the crystal as relaxed in r²SCANh", "program": "dft", "run_in": "r²SCANh", "as_run": ["The DFT code strained the relaxed crystal in r²SCANh. Its stresses are corrected for a coarse k-mesh by runs of r²SCAN."], "in_general": "The crystal is strained slightly along each independent direction, in the hybrid that relaxed it and its own magnetic order. Each cell's atoms are relaxed on a coarse k-mesh, and r²SCAN's change of stress on a fine one corrects for that, except in a magnetic or correlated insulator, or where a strain nearly closes r²SCAN's gap. The moduli are Hill's means at 0 K. The DFT code relaxes the crystal and each strained cell's atoms, and gives the stresses. Our own scripts combine them and fit the constants."}, "notes": ["The DFT code strained the relaxed crystal in r²SCANh. Its stresses are corrected for a coarse k-mesh by runs of r²SCAN."], "values": {"bulk_modulus_in_GPa": 85, "shear_modulus_in_GPa": 44, "Young's_modulus_in_GPa": 112}, "structure": {"cell": {"a": 5.687, "c": 10.463}, "sites": [["Cd", "4a", 0, 0, 0], ["Si", "4b", 0, 0, 0.5], ["P", "8d", 0.2964, 0.25, 0.125]], "relaxed_in": "r²SCANh", "starting_structure": "a calculated one from the Open Quantum Materials Database"}, "notes_on_the_results": {"notes": ["Elastic constants in GPa (atoms relaxed under strains of about 1%, x along a and y in the plane of a and b): C₁₁ = 131, C₁₂ = 60.2, C₁₃ = 68.6, C₃₃ = 113, C₄₄ = 59.3, C₆₆ = 55.3.", "A polycrystal, by Hill's mean: bulk modulus 85.4 GPa, shear modulus 43.7 GPa, Young's modulus 112 GPa, Poisson's ratio 0.28.", "Held at the hybrid's lattice and not its own, and with its atoms relaxed, r²SCAN gives a bulk modulus of 84.7 GPa and a shear modulus of 42.6 GPa."]}, "run_times": {"this_calculation": ["r²SCAN relaxation in a fixed cell for the elastic constants, 3 runs (8 atoms, 5×5×5 k-mesh): from 9 s (3 steps) to 18 s (4 steps) on 4 vCPUs (Intel Xeon), summing to 41 s.", "r²SCAN relaxation in a fixed cell for the elastic constants, 2 runs (8 atoms, 5×5×5 k-mesh, 5 steps): 7 to 11 s each on 16 vCPUs (AMD EPYC).", "r²SCANh relaxation in a fixed cell for the elastic constants, 4 runs (8 atoms, 32 k-points): from 6 s to 30 s (both of those: 1 step) on 16 vCPUs (AMD EPYC), summing to 53 s.", "r²SCAN single point for the elastic constants, 8 runs (8 atoms): from 6 s (32 k-points) to 12 s (5×5×5 k-mesh) on 4 vCPUs (Intel Xeon), summing to 67 s.", "Together these used 26 vCPU-minutes."]}}